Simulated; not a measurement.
{"formula": "C16H12BF4FeNO2", "space_group": "P-1", "property": "Bader charges", "method": {"name": "r²SCAN+rVV10, with Bader's analysis of the density", "program": "our DFT code", "known_error": "In our tests on over 100 crystals, our DFT code's and VASP's mean charges of an element differed by 0.01 e in the median, and by about 0.3 e at most, in perchlorates, where our DFT code's match a calculation with all the electrons."}, "notes": ["Sites are numbered by element in the order of the structure's list, and are given only where an element's atoms differ by 0.05 e or more.", "A Bader charge is not an oxidation state: in a salt it's usually smaller, and in an alloy it also counts how the atoms share the space.", "Our own script averages the atoms' charges, and gives any maximum of the density on a bond between two like atoms of a non-metal or metalloid to those atoms.", "The remaining notes are on the crystal's structure and ground state.", "In a crystal of molecules, the gap in r²SCAN+rVV10 was typically 35 to 45% narrower than by G₀W₀ in our tests."], "structure": {"cell": {"a": 7.7, "b": 9.153, "c": 10.698, "alpha": 89.27, "beta": 78.52, "gamma": 82.22}, "sites": [["N", "2i", 0.2109, 0.1505, 0.2897], ["H", "2i", 0.0457, 0.8422, 0.6018], ["H", "2i", 0.0734, 0.7557, 0.0706], ["H", "2i", 0.0453, 0.1655, 0.6043], ["H", "2i", 0.1497, 0.5092, 0.3217], ["H", "2i", 0.16, 0.4532, 0.554], ["H", "2i", 0.2836, 0.2496, 0.8815], ["H", "2i", 0.3689, 0.3797, 0.0782], ["H", "2i", 0.3595, 0.6356, 0.8564], ["H", "2i", 0.372, 0.1691, 0.6084], ["H", "2i", 0.4117, 0.5161, 0.6434], ["H", "2i", 0.4128, 0.8384, 0.5996], ["H", "2i", 0.4753, 0.1436, 0.1999], ["Fe", "2i", 0.1228, 0.1673, 0.1278], ["B", "2i", 0.3435, 0.7351, 0.2635], ["C", "2i", 0.0021, 0.2864, 0.9927], ["C", "2i", 0.0408, 0.4751, 0.2839], ["C", "2i", 0.049, 0.941, 0.8218], ["C", "2i", 0.074, 0.4067, 0.1622], ["C", "2i", 0.0719, 0.6385, 0.8868], ["C", "2i", 0.0943, 0.155, 0.4018], ["C", "2i", 0.1466, 0.1599, 0.5178], ["C", "2i", 0.132, 0.5029, 0.6484], ["C", "2i", 0.1893, 0.2932, 0.9657], ["C", "2i", 0.2364, 0.3591, 0.0715], ["C", "2i", 0.2492, 0.6089, 0.816], ["C", "2i", 0.2656, 0.0159, 0.053], ["C", "2i", 0.2769, 0.542, 0.6986], ["C", "2i", 0.326, 0.163, 0.5195], ["C", "2i", 0.3849, 0.1506, 0.2914], ["C", "2i", 0.4463, 0.1588, 0.4039], ["O", "2i", 0.1656, 0.0076, 0.7893], ["O", "2i", 0.3515, 0.915, 0.9998], ["F", "2i", 0.1779, 0.8096, 0.245], ["F", "2i", 0.3232, 0.6824, 0.3885], ["F", "2i", 0.3987, 0.618, 0.1755], ["F", "2i", 0.4706, 0.8339, 0.2444]], "relaxed_in": "r²SCAN+rVV10", "starting_structure": "a measured one from the Crystallography Open Database"}, "values": {"mean_charges_e": {"N": -1.3, "H": 0.11, "Fe": 0.99, "B": 2.52, "C": 0.14, "O": -1.19, "F": -0.87}, "charges_of_unlike_sites_e": {"H1": 0.08, "H2": 0.15, "H3": 0.14, "H4": 0.11, "H5": 0.07, "H6": 0.17, "H7": 0.13, "H8": 0.07, "H9": 0.14, "H10": 0.1, "H11": 0.08, "H12": 0.1, "C1": -0.15, "C2": -0.01, "C3": 1.01, "C4": -0.11, "C5": -0.12, "C6": 0.5, "C7": -0.02, "C8": -0.02, "C9": -0.12, "C10": -0.14, "C11": -0.01, "C12": 1.04, "C13": -0.01, "C14": -0.03, "C15": 0.52, "C16": 0.0}, "mean_basin_volumes_Å3": {"N": 11.4, "H": 6.2, "Fe": 8.8, "B": 1.0, "C": 10.4, "O": 17.7, "F": 16.2}}, "ground_state": {"method": "r²SCAN+rVV10", "program": "our DFT code", "energy_above_hull_meV_per_atom": 219, "magnetic_order": "none"}, "notes_on_the_results": {"notes": ["The remaining notes are on the crystal's structure and ground state.", "Its volume ends 9% smaller than in the measured structure from which it began. The calculation leaves out thermal and zero-point expansion."]}, "run_times": {"this_property": ["Our DFT code, r²SCAN+rVV10 single point with Bader charges (74 atoms, 60 k-points): 1.9 min on 16 vCPUs (Intel Xeon)."]}}